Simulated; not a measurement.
{"formula": "Sr5SbP2", "space_group": "I4/mcm", "property": "electric field gradients and quadrupole couplings", "method": {"name": "r²SCAN+rVV10", "program": "dft", "known_error": "In our tests on 74 crystals, none a known magnet or with a U, 83 quadrupole couplings lay typically 10% from the measured ones, but small ones can be far off, and in four salts with nearly degenerate d orbitals Fe's Mössbauer splittings were mostly 1.6 to 3 times too large."}, "notes": ["The gradients are for atoms at rest. Vzz is the tensor's principal value of largest size. A coupling is the size of eQVzz/h, for the isotope's tabulated quadrupole moment Q (Stone, IAEA, INDC(NDS)-0833, 2021). A site's number counts its element's sites in the structure's order.", "Spin–orbit coupling is left out, which can move the gradients at and beside Sb. In our tests it moved some heavy elements' by next to nothing, and Bi's in Bi₂Se₃ by over half.", "The gradients are those of the magnetic state, whose order, uneven filling of the orbitals or slight distortion can give a site a gradient or an asymmetry that the structure's symmetry forbids. Where it makes a site's atoms differ, the largest is given. An NQR line leaves out the hyperfine field of that order, which would split it.", "The remaining notes are on the crystal's structure and ground state.", "r²SCAN+rVV10 can choose the wrong magnetic order, or give one to a crystal that really has none."], "caution": "The crystal's structure or ground state is in some doubt; see the notes after the results.", "values": {"sites": {"Sr1": {"Vzz_1e21_V_per_m2": 6.51, "asymmetry": 0.0, "isotope": "87Sr", "quadrupole_coupling_size_MHz": 48.0, "highest_NQR_line_MHz": 8.01}, "Sr2": {"Vzz_1e21_V_per_m2": -2.58, "asymmetry": 0.0, "isotope": "87Sr", "quadrupole_coupling_size_MHz": 19.0, "highest_NQR_line_MHz": 3.17}, "Sb": {"Vzz_1e21_V_per_m2": -2.56, "asymmetry": 0.0, "Vzz_axis": "along c (towards a neighbouring Sr)", "isotope": "121Sb", "quadrupole_coupling_size_MHz": 33.7, "highest_NQR_line_MHz": 10.1}, "P": {"Vzz_1e21_V_per_m2": -1.81, "asymmetry": 0.33}}}, "structure": {"cell": {"a": 8.409, "c": 14.448}, "sites": [["Sr", "4c", 0, 0, 0], ["Sr", "16l", 0.1516, 0.6516, 0.1326], ["Sb", "4a", 0, 0, 0.25], ["P", "8h", 0.3428, 0.8428, 0]], "relaxed_in": "r²SCAN+rVV10", "starting_structure": "a guess, made by putting other elements into another crystal's structure, and relaxing or resizing it with learned potentials"}, "ground_state": {"method": "r²SCAN+rVV10", "program": "dft", "energy_above_hull_meV_per_atom": 0, "magnetic_order": "ferromagnetic", "kind_of_order_is_decided_in_this_method": false}, "notes_on_the_results": {"notes": ["By Löwdin's projections, Sb's p orbital along the axis of Vzz holds 1.34 electrons, and the two across it 1.34 each on average. These counts move charge from anions to cations, so they compare only between sites with like neighbours, and to about 0.03 electron. In our tests an imbalance of under 0.2 electron followed the gradient poorly.", "The remaining notes are on the crystal's structure and ground state.", "The magnetic order is undecided, since a rougher run with opposed spins, which are slight within the atomic spheres, ended near or below parallel spins and wasn't followed up.", "In r²SCAN+rVV10, a gap as narrow as this crystal's is often half the real one, or less."]}, "run_times": {"this_property": ["r²SCAN+rVV10 single point with electric field gradients (16 atoms, 75 k-points, spin-polarised): 35 s on 16 vCPUs (Intel Xeon).", "r²SCAN+rVV10 single point (16 atoms, 75 k-points, spin-polarised): 35 s on 16 vCPUs (AMD EPYC).", "Together these used 19 vCPU-minutes."]}}